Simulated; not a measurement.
{"material": "amorphous Ge₃₅Se₃₄Te₃₁", "family": "infrared chalcogenide glasses", "design": {"base": "Ge", "second": "Te", "second_percent": 31, "third": "Se", "third_percent": 34, "fourth": null, "fourth_percent": 0}, "nominal_atomic_percent": {"Ge": 35.0, "Se": 34.0, "Te": 31.0}, "method": "One cell of this glass, which learned potentials quenched from the melt and DFT then relaxed. One cell's values scatter about the glass's. The melts were cooled under a load, which was chosen to bring six trial glasses near their measured densities. So fast a quench leaves more disorder than a real glass has, and the composition may really crystallise or unmix. VASP then calculated the cells in r²SCAN+rVV10 at one k-point, without spin. A cell counts as relaxed if no force is over 0.15 eV/Å. A learned potential proposes how the ions follow a strain or a field, and directions in which it slides are pinned. That can leave one cell's modulus a fifth too high. The moduli are Voigt's averages, an upper bound. Neighbours are counted within 0.4 Å of the sum of their covalent radii but not across four-membered rings, and their means are over the atoms. The mean bond length averages each kind of bond's median. The formation energy is from the elements' crystals and molecules, whose runs had their own cutoff and k-meshes, with no correction. The electrons' responses are plain r²SCAN's. The spectrum is of independent electrons on a finer mesh, with the empty bands raised by HSE06's shift. Tauc's line is fitted where α is 100,000 to 400,000 per cm. The index is at 1550 nm, from that spectrum alone. The index leaves out the defects' absorption, below the Tauc gap or under 0.25 eV in r²SCAN. A nearly gapless cell's index can be a fifth from the others'.", "check_against_measurements": {"summary": "Against measurements on chalcogenide films and glasses, this method's mean error, and its root-mean-square error in a change, were: density 3% low and 4% (32 cases, and 1 with no value); Young's modulus 14% low and 20% (32 cases); index 7% high and 11% (18 cases); dielectric constant κ 4% high and 24% (8 cases, and 2 with no value); Tauc gap 22% low and 29% (27 cases). Over amorphous materials of all sorts, they were 1% high and 2% for 50 bond lengths, and 1% high and 13% for 53 coordination numbers. Between like materials the Tauc gap did no better than predicting no change. There were too few cases to judge dielectric constant κ. No formation energy or thermal conductivity was compared.", "properties": {"density": {"bar": "met", "least_change_taken_as_resolved": "10%"}, "Young's modulus": {"bar": "missed, with an error in a change of 20%, against a bar of 13% and 44% for predicting no change", "least_change_taken_as_resolved": "22%"}, "refractive index": {"bar": "missed, with an error in a change of 11%, against a bar of 3.5% and 22% for predicting no change", "least_change_taken_as_resolved": "13%"}, "mean bond length": {"bar": "missed, with an error in a change of 2.7% among films, against a bar of 2% and 22% for predicting no change", "least_change_taken_as_resolved": "4%"}, "mean coordination number": {"bar": "missed, with an error in a change of 13% (15% among films), against a bar of 10% and 69% for predicting no change", "least_change_taken_as_resolved": "17%"}}, "failed": {"Tauc gap, between like materials": "an error in a change of 29%, against a bar of 9% and 24% for predicting no change"}}, "atoms_in_the_cell": {"Ge": 35, "Se": 34, "Te": 31}, "density_g_per_cm3": 5.022, "youngs_modulus_gpa": 24.532, "mean_coordination": 2.7, "mean_bond_length_angstrom": 2.536, "formation_energy_ev_per_atom": -0.071, "bulk_modulus_gpa": 19.498, "shear_modulus_gpa": 9.506, "failures": [], "structure_from_the_learned_potential": {"cubic_cell_side_angstrom": 14.508, "positions_angstrom": {"Ge": [[12.28, 12.022, 13.299], [7.822, 5.854, 1.215], [6.343, 0.505, 0.292], [3.179, 13.924, 10.188], [8.278, 2.082, 14.17], [5.063, 8.092, 7.826], [3.831, 5.384, 10.25], [5.84, 4.826, 6.692], [2.984, 9.783, 1.304], [1.601, 9.012, 7.537], [6.303, 10.789, 2.497], [6.002, 13.117, 3.465], [1.11, 2.549, 12.039], [0.368, 9.346, 13.474], [7.178, 3.394, 3.691], [11.936, 2.114, 4.847], [9.849, 14.343, 11.711], [10.068, 10.997, 4.875], [13.874, 4.902, 3.404], [10.567, 6.978, 10.754], [13.915, 0.526, 2.963], [6.785, 12.496, 10.205], [10.217, 3.454, 11.286], [8.267, 7.104, 13.576], [2.937, 6.594, 13.847], [6.9, 11.398, 6.742], [8.766, 9.814, 1.775], [3.031, 1.607, 2.447], [12.311, 5.731, 8.13], [7.507, 8.79, 10.379], [0.121, 12.288, 7.436], [11.601, 12.053, 2.436], [12.581, 9.706, 7.04], [11.661, 1.098, 8.188], [14.487, 5.494, 14.441]], "Se": [[13.914, 12.676, 2.435], [9.837, 9.233, 10.463], [7.968, 9.895, 5.216], [8.306, 9.431, 13.936], [7.364, 7.899, 8.174], [11.576, 9.85, 3.396], [12.861, 6.974, 10.25], [3.648, 7.745, 9.771], [10.449, 6.234, 13.02], [4.308, 8.452, 14.29], [6.449, 13.522, 5.793], [6.881, 6.905, 11.663], [11.303, 12.538, 11.199], [9.942, 13.081, 3.757], [10.507, 12.174, 0.358], [7.168, 0.482, 2.59], [12.926, 13.542, 8.623], [4.224, 5.038, 12.613], [13.835, 3.548, 13.288], [11.167, 11.612, 6.861], [10.456, 1.117, 13.595], [8.388, 11.918, 8.554], [9.708, 1.256, 9.746], [7.791, 13.316, 12.234], [4.72, 10.371, 7.121], [4.429, 6.648, 6.049], [5.474, 14.229, 9.312], [5.827, 10.422, 10.905], [0.831, 7.073, 12.594], [0.884, 1.624, 1.422], [11.759, 1.423, 2.541], [10.292, 1.1, 6.253], [12.606, 9.653, 12.931], [2.024, 5.364, 1.157]], "Te": [[8.216, 4.928, 5.758], [14.296, 1.166, 5.431], [0.513, 9.125, 1.547], [4.499, 2.699, 0.475], [4.01, 9.916, 3.631], [14.082, 13.841, 13.879], [7.629, 3.388, 12.054], [5.801, 4.078, 9.193], [5.642, 11.553, 0.005], [14.265, 0.456, 11.271], [2.597, 13.159, 7.478], [12.558, 6.239, 1.429], [2.82, 3.487, 4.255], [3.371, 13.63, 3.211], [3.192, 1.204, 12.888], [0.136, 10.326, 5.473], [5.059, 2.568, 5.543], [9.637, 5.149, 9.144], [2.91, 12.208, 0.08], [11.695, 4.677, 4.973], [13.328, 3.018, 8.494], [9.102, 7.386, 2.822], [0.588, 6.491, 7.171], [0.54, 7.124, 4.471], [5.561, 5.216, 2.365], [11.129, 7.696, 6.547], [9.375, 3.771, 1.426], [1.996, 10.897, 12.167], [2.249, 1.289, 8.466], [14.163, 10.191, 9.179], [1.524, 4.135, 9.909]]}}, "structure_relaxed_by_dft": {"cubic_cell_side_angstrom": 14.481, "positions_angstrom": {"Ge": [[12.29, 12.055, 13.141], [7.824, 5.718, 1.258], [6.356, 0.376, 0.217], [3.117, 13.758, 9.917], [8.276, 2.014, 14.144], [5.023, 8.136, 7.843], [3.747, 5.382, 10.252], [5.753, 4.863, 6.721], [2.959, 9.786, 1.313], [1.697, 9.116, 7.423], [6.318, 10.619, 2.624], [6.029, 12.979, 3.486], [1.163, 2.471, 11.97], [0.389, 9.37, 13.401], [7.274, 3.276, 3.81], [11.706, 1.872, 4.717], [9.881, 14.358, 11.553], [10.206, 11.076, 4.956], [13.871, 4.566, 3.434], [10.52, 7.11, 10.868], [13.926, 0.453, 2.871], [6.802, 12.507, 10.213], [10.119, 3.563, 11.354], [8.201, 7.038, 13.636], [2.927, 6.627, 13.856], [6.93, 11.384, 6.785], [8.761, 9.736, 1.913], [3.069, 1.436, 2.424], [12.384, 5.909, 8.274], [7.457, 8.834, 10.444], [14.47, 12.453, 7.147], [11.685, 11.98, 2.349], [12.749, 9.658, 7.023], [11.067, 1.469, 8.063], [0.011, 5.427, 14.437]], "Se": [[14.001, 12.566, 2.323], [9.766, 9.354, 10.568], [8.13, 9.907, 5.315], [8.334, 9.366, 14.028], [7.311, 7.903, 8.242], [11.618, 9.828, 3.467], [12.826, 7.148, 10.307], [3.565, 7.732, 9.745], [10.445, 6.264, 13.091], [4.351, 8.475, 14.309], [6.547, 13.494, 5.773], [6.842, 6.915, 11.692], [11.515, 12.712, 10.952], [10.114, 13.094, 3.721], [10.544, 12.188, 0.287], [7.104, 0.396, 2.566], [12.908, 0.067, 8.341], [4.101, 5.005, 12.599], [13.858, 3.503, 13.25], [11.354, 11.599, 6.948], [10.481, 1.15, 13.441], [8.42, 11.93, 8.578], [9.304, 1.454, 9.752], [7.981, 13.132, 12.222], [4.695, 10.433, 7.184], [4.441, 6.743, 5.997], [5.507, 14.276, 9.429], [5.787, 10.475, 10.951], [0.843, 7.048, 12.592], [0.934, 1.602, 1.367], [11.758, 1.293, 2.365], [9.851, 1.116, 6.048], [12.575, 9.662, 12.911], [2.067, 5.327, 1.17]], "Te": [[8.17, 4.872, 5.906], [13.982, 0.736, 5.452], [0.505, 9.077, 1.48], [4.538, 2.59, 0.459], [3.886, 9.924, 3.694], [14.159, 13.756, 13.804], [7.528, 3.508, 12.181], [5.757, 4.131, 9.214], [5.739, 11.412, 0.085], [14.079, 0.477, 11.222], [2.646, 13.179, 7.203], [12.6, 6.1, 1.535], [2.682, 3.153, 4.342], [3.342, 13.385, 3.199], [3.289, 1.134, 12.786], [0.278, 10.257, 5.362], [5.084, 2.549, 5.565], [9.587, 5.346, 9.226], [3.007, 12.245, 0.119], [11.575, 4.433, 4.829], [12.944, 3.277, 8.298], [8.963, 7.307, 2.938], [0.625, 6.471, 7.249], [0.287, 6.872, 4.537], [5.593, 4.993, 2.406], [11.125, 7.659, 6.693], [9.457, 3.682, 1.389], [2.066, 10.91, 12.141], [2.293, 1.29, 8.291], [14.328, 10.283, 9.086], [1.491, 4.084, 9.829]]}}, "run_times": ["melt and quench on a learned NEP in LAMMPS, and an anneal on PET-MAD-S 1.6, 6 runs (100 atoms): 658 to 1,570 s each on 4 vCPUs (AMD EPYC, Intel Xeon).", "r²SCAN+rVV10 relaxation in VASP, 6 runs (100 atoms): 529 to 1,332 s each on 16 vCPUs (AMD EPYC, Intel Xeon).", "r²SCAN response to a field in VASP, 4 runs (100 atoms): 1,402 to 3,432 s each on 16 vCPUs (AMD EPYC, Intel Xeon).", "r²SCAN+rVV10 force constants in VASP, 4 runs (100 atoms): 540 to 691 s each on 16 vCPUs (AMD EPYC).", "r²SCAN+rVV10 elastic constants in VASP, 6 runs (100 atoms): 856 to 1,307 s each on 16 vCPUs (AMD EPYC, Intel Xeon).", "HSE06 levels in VASP, 4 runs (100 atoms): 155 to 349 s each on 16 vCPUs (AMD EPYC, Intel Xeon).", "r²SCAN optical spectrum in VASP, 4 runs (100 atoms): 542 to 1,219 s each on 16 vCPUs (AMD EPYC, Intel Xeon)."]}